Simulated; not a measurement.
{"series": "A free film of a compound in the phase non-polar orthorhombic (Pbcn) with (101) faces, 12 layers of cations thick, at its crystal's own lattice, bare", "what_changes": "the compound", "about": "These values are gathered from the members' own records, and the series may have further members that aren't given here. A pair of members is compared in the methods that have both. The methods disagree on it if two put it in opposite orders, each by more than any stated margin, and it's otherwise too close to tell if one is within that margin. Signs are counted likewise. A percentage is null where the mean size is within the margin. Agreement between methods doesn't show that they're right.", "quantities": [{"quantity": "the mean surface energy of its two faces, in J/m²", "methods_and_checks": ["Single points, in VASP unless another code is named, on r²SCAN+rVV10 structures that the learned potential PET-MAD searched, at 0 K with static nuclei. One-shot HSE06 is HSE06's energy and levels on r²SCAN+rVV10's orbitals, without self-consistency. r²SCAN+rVV10's bare surface energies, as means over Wulff shapes, against 17 measured on oxides, nearly all by calorimetry on powders: 28% off on average (our mark is 25%), and 7 are too large in size; the changes between them are 79% off (mark 50%), and 37 of 49 go the right way. This missed our marks. The measurements disagree too: monoclinic ZrO2 has 3.45 J/m² by its heat of solution (Radha et al., 2009), and 1.93 by that of adsorbing water (Drazin and Castro, 2015). r²SCAN+rVV10's shifts of the outer atoms, against 18 from diffraction on TiO2, Al2O3, MgO and ZnO: 64% off on average (our mark is 40%), and 12 are too large in size; 16 of 18 have the right sign. This missed our marks. A search with twice the effort, from another seed, found a lower form, by over 0.02 J/m², in 0 of 40 bare films that keep their phase. The largest gain was 0.00 J/m², or 0% of their mean surface energy. The records give the forms so found, but a film with no such start may have missed as much."], "members": [{"member": "HfO2", "r²SCAN+rVV10": 1.944, "r²SCAN": 1.736, "PBEsol": 1.581, "LDA": 1.785, "one-shot HSE06": 1.642}, {"member": "ZrO2", "note": "It has left its phase, as it was cut. ZrO2's free Pbcn crystal isn't quite a minimum in r²SCAN+rVV10. A further search with PET-MAD did find a form that passes our marks. We set that aside, since its surface energy is well above like films'."}, {"member": "Hf0.5Zr0.5O2", "note": "A film that we count as having left this phase is 0.13 J/m² lower in r²SCAN+rVV10. Any faces with which it leaves its phase are passed over, so its faces needn't be those that it has at other thicknesses.", "r²SCAN+rVV10": 1.786, "r²SCAN": 1.594, "PBEsol": 1.44, "LDA": 1.614, "one-shot HSE06": 1.531}], "agreement": {"margin": 0.02, "all methods": {"on_each_member's_sign": {"agree": 2, "disagree": 0}, "on_each_pair's_order": {"agree": 1, "disagree": 0}}, "r²SCAN against r²SCAN+rVV10": {"on_each_member's_sign": {"agree": 2, "disagree": 0}, "on_each_pair's_order": {"agree": 1, "disagree": 0}, "mean_difference": -0.2, "mean_absolute_difference_as_percent_of_the_mean_size": 10.7, "mean_absolute_difference_in_changes_between_members_as_percent_of_their_mean_size": 10.1}, "PBEsol against r²SCAN+rVV10": {"on_each_member's_sign": {"agree": 2, "disagree": 0}, "on_each_pair's_order": {"agree": 1, "disagree": 0}, "mean_difference": -0.355, "mean_absolute_difference_as_percent_of_the_mean_size": 19.0, "mean_absolute_difference_in_changes_between_members_as_percent_of_their_mean_size": 10.8}, "LDA against r²SCAN+rVV10": {"on_each_member's_sign": {"agree": 2, "disagree": 0}, "on_each_pair's_order": {"agree": 1, "disagree": 0}, "mean_difference": -0.165, "mean_absolute_difference_as_percent_of_the_mean_size": 8.9, "mean_absolute_difference_in_changes_between_members_as_percent_of_their_mean_size": 8.2}, "one-shot HSE06 against r²SCAN+rVV10": {"on_each_member's_sign": {"agree": 2, "disagree": 0}, "on_each_pair's_order": {"agree": 1, "disagree": 0}, "mean_difference": -0.279, "mean_absolute_difference_as_percent_of_the_mean_size": 14.9, "mean_absolute_difference_in_changes_between_members_as_percent_of_their_mean_size": 29.7}}}, {"quantity": "the film's energy over the compound's usual crystal, in meV per cation", "methods_and_checks": ["Single points, in VASP unless another code is named, on r²SCAN+rVV10 structures that the learned potential PET-MAD searched, at 0 K with static nuclei. One-shot HSE06 is HSE06's energy and levels on r²SCAN+rVV10's orbitals, without self-consistency. r²SCAN+rVV10's bare surface energies, as means over Wulff shapes, against 17 measured on oxides, nearly all by calorimetry on powders: 28% off on average (our mark is 25%), and 7 are too large in size; the changes between them are 79% off (mark 50%), and 37 of 49 go the right way. This missed our marks. The measurements disagree too: monoclinic ZrO2 has 3.45 J/m² by its heat of solution (Radha et al., 2009), and 1.93 by that of adsorbing water (Drazin and Castro, 2015). r²SCAN+rVV10's shifts of the outer atoms, against 18 from diffraction on TiO2, Al2O3, MgO and ZnO: 64% off on average (our mark is 40%), and 12 are too large in size; 16 of 18 have the right sign. This missed our marks. A search with twice the effort, from another seed, found a lower form, by over 0.02 J/m², in 0 of 40 bare films that keep their phase. The largest gain was 0.00 J/m², or 0% of their mean surface energy. The records give the forms so found, but a film with no such start may have missed as much."], "members": [{"member": "HfO2", "r²SCAN+rVV10": 532.9, "r²SCAN": 461.2, "PBEsol": 468.7, "LDA": 563.7, "one-shot HSE06": 413.8}, {"member": "ZrO2", "note": "It has left its phase, as it was cut. ZrO2's free Pbcn crystal isn't quite a minimum in r²SCAN+rVV10. A further search with PET-MAD did find a form that passes our marks. We set that aside, since its surface energy is well above like films'.", "r²SCAN+rVV10": 410.3, "r²SCAN": 351.7, "PBEsol": 348.8, "LDA": 429.6, "one-shot HSE06": 342.4}, {"member": "Hf0.5Zr0.5O2", "note": "A film that we count as having left this phase is 0.13 J/m² lower in r²SCAN+rVV10. Any faces with which it leaves its phase are passed over, so its faces needn't be those that it has at other thicknesses.", "r²SCAN+rVV10": 512.1, "r²SCAN": 446.6, "PBEsol": 452.7, "LDA": 537.8, "one-shot HSE06": 408.1}], "agreement": {"margin": 3.0, "all methods": {"on_each_member's_sign": {"agree": 3, "disagree": 0}, "on_each_pair's_order": {"agree": 3, "disagree": 0}}, "r²SCAN against r²SCAN+rVV10": {"on_each_member's_sign": {"agree": 3, "disagree": 0}, "on_each_pair's_order": {"agree": 3, "disagree": 0}, "mean_difference": -65.3, "mean_absolute_difference_as_percent_of_the_mean_size": 13.5, "mean_absolute_difference_in_changes_between_members_as_percent_of_their_mean_size": 10.7}, "PBEsol against r²SCAN+rVV10": {"on_each_member's_sign": {"agree": 3, "disagree": 0}, "on_each_pair's_order": {"agree": 3, "disagree": 0}, "mean_difference": -61.7, "mean_absolute_difference_as_percent_of_the_mean_size": 12.7, "mean_absolute_difference_in_changes_between_members_as_percent_of_their_mean_size": 3.9}, "LDA against r²SCAN+rVV10": {"on_each_member's_sign": {"agree": 3, "disagree": 0}, "on_each_pair's_order": {"agree": 3, "disagree": 0}, "mean_difference": 25.3, "mean_absolute_difference_as_percent_of_the_mean_size": 5.2, "mean_absolute_difference_in_changes_between_members_as_percent_of_their_mean_size": 9.4}, "one-shot HSE06 against r²SCAN+rVV10": {"on_each_member's_sign": {"agree": 3, "disagree": 0}, "on_each_pair's_order": {"agree": 3, "disagree": 0}, "mean_difference": -97.0, "mean_absolute_difference_as_percent_of_the_mean_size": 20.0, "mean_absolute_difference_in_changes_between_members_as_percent_of_their_mean_size": 41.8}}}, {"quantity": "the film's gap, in eV", "methods_and_checks": ["Single points, in VASP unless another code is named, on r²SCAN+rVV10 structures that the learned potential PET-MAD searched, at 0 K with static nuclei. One-shot HSE06 is HSE06's energy and levels on r²SCAN+rVV10's orbitals, without self-consistency. The crystals' ionisation energies in HSE06, one-shot or self-consistent, against 9 from photoemission on oxides and GaN: 7% off on average (our mark is 10%), and 3 are too large in size; the changes between them are 71% off (mark 50%), and 24 of 27 go the right way. This missed our marks. A search with twice the effort, from another seed, found a lower form, by over 0.02 J/m², in 0 of 40 bare films that keep their phase. The largest gain was 0.00 J/m², or 0% of their mean surface energy. The records give the forms so found, but a film with no such start may have missed as much. One-shot gaps are wider than self-consistent ones by 10% in TiO2, 32% in CeO2, and within 5% of them in our other compounds that had both."], "members": [{"member": "HfO2", "r²SCAN+rVV10": 4.42, "one-shot HSE06": 5.54}, {"member": "ZrO2", "note": "It has left its phase, as it was cut. ZrO2's free Pbcn crystal isn't quite a minimum in r²SCAN+rVV10. A further search with PET-MAD did find a form that passes our marks. We set that aside, since its surface energy is well above like films'.", "r²SCAN+rVV10": 4.35, "one-shot HSE06": 5.55}, {"member": "Hf0.5Zr0.5O2", "note": "A film that we count as having left this phase is 0.13 J/m² lower in r²SCAN+rVV10. Any faces with which it leaves its phase are passed over, so its faces needn't be those that it has at other thicknesses.", "r²SCAN+rVV10": 4.37, "one-shot HSE06": 5.56}], "agreement": {"margin": 0.05, "one-shot HSE06 against r²SCAN+rVV10": {"on_each_member's_sign": {"agree": 3, "disagree": 0}, "on_each_pair's_order": {"agree": 0, "disagree": 0, "too_close_to_tell": 3}, "mean_difference": 1.17, "mean_absolute_difference_as_percent_of_the_mean_size": 26.7, "mean_absolute_difference_in_changes_between_members_as_percent_of_their_mean_size": null}}}, {"quantity": "the crystal's ionisation energy through the film's faces, as their mean, in eV", "methods_and_checks": ["Single points, in VASP unless another code is named, on r²SCAN+rVV10 structures that the learned potential PET-MAD searched, at 0 K with static nuclei. One-shot HSE06 is HSE06's energy and levels on r²SCAN+rVV10's orbitals, without self-consistency. The crystals' ionisation energies in HSE06, one-shot or self-consistent, against 9 from photoemission on oxides and GaN: 7% off on average (our mark is 10%), and 3 are too large in size; the changes between them are 71% off (mark 50%), and 24 of 27 go the right way. This missed our marks. A search with twice the effort, from another seed, found a lower form, by over 0.02 J/m², in 0 of 40 bare films that keep their phase. The largest gain was 0.00 J/m², or 0% of their mean surface energy. The records give the forms so found, but a film with no such start may have missed as much. One-shot gaps are wider than self-consistent ones by 10% in TiO2, 32% in CeO2, and within 5% of them in our other compounds that had both."], "members": [{"member": "HfO2", "r²SCAN+rVV10": 7.27, "one-shot HSE06": 8.0}, {"member": "ZrO2", "note": "It has left its phase, as it was cut. ZrO2's free Pbcn crystal isn't quite a minimum in r²SCAN+rVV10. A further search with PET-MAD did find a form that passes our marks. We set that aside, since its surface energy is well above like films'."}, {"member": "Hf0.5Zr0.5O2", "note": "A film that we count as having left this phase is 0.13 J/m² lower in r²SCAN+rVV10. Any faces with which it leaves its phase are passed over, so its faces needn't be those that it has at other thicknesses.", "r²SCAN+rVV10": 7.29, "one-shot HSE06": 8.04}], "agreement": {"margin": 0.05, "one-shot HSE06 against r²SCAN+rVV10": {"on_each_member's_sign": {"agree": 2, "disagree": 0}, "on_each_pair's_order": {"agree": 0, "disagree": 0, "too_close_to_tell": 1}, "mean_difference": 0.74, "mean_absolute_difference_as_percent_of_the_mean_size": 10.2, "mean_absolute_difference_in_changes_between_members_as_percent_of_their_mean_size": null}}}, {"quantity": "the mean surface stress, in N/m", "methods_and_checks": ["Single points, in VASP unless another code is named, on r²SCAN+rVV10 structures that the learned potential PET-MAD searched, at 0 K with static nuclei. One-shot HSE06 is HSE06's energy and levels on r²SCAN+rVV10's orbitals, without self-consistency. It hasn't been checked against measurements. A search with twice the effort, from another seed, found a lower form, by over 0.02 J/m², in 0 of 40 bare films that keep their phase. The largest gain was 0.00 J/m², or 0% of their mean surface energy. The records give the forms so found, but a film with no such start may have missed as much."], "members": [{"member": "HfO2", "r²SCAN+rVV10": 4.46}, {"member": "ZrO2", "note": "It has left its phase, as it was cut. ZrO2's free Pbcn crystal isn't quite a minimum in r²SCAN+rVV10. A further search with PET-MAD did find a form that passes our marks. We set that aside, since its surface energy is well above like films'."}, {"member": "Hf0.5Zr0.5O2", "note": "A film that we count as having left this phase is 0.13 J/m² lower in r²SCAN+rVV10. Any faces with which it leaves its phase are passed over, so its faces needn't be those that it has at other thicknesses.", "r²SCAN+rVV10": 3.48}]}]}